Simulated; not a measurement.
{"formula": "CeOs4P12", "space_group": "Im-3", "property": "Bader charges", "method": {"name": "r²SCAN, with Bader's analysis of the density", "program": "our DFT code", "known_error": "In our tests on over 100 crystals, our DFT code's and VASP's mean charges of an element differed by 0.01 e in the median, and by about 0.3 e at most, in perchlorates, where our DFT code's match a calculation with all the electrons."}, "notes": ["A Bader charge is not an oxidation state: in a salt it's usually smaller, and in an alloy it also counts how the atoms share the space.", "Our own script averages the atoms' charges, and gives any maximum of the density on a bond between two like atoms of a non-metal or metalloid to those atoms.", "The values leave out spin–orbit coupling.", "The remaining notes are on the crystal's structure and ground state.", "r²SCAN leaves the 4f electron of trivalent Ce at the Fermi level, which can make an insulator a metal. A partly filled 4f shell has several states in r²SCAN, and a calculation can end in one that is up to 0.1 eV per atom above the lowest.", "In our tests on intermetallic compounds and pnictides of trivalent Ce, HSE06 closed so narrow a gap in about half, and widened it in most others. So the gap in r²SCAN can be too wide as well as too narrow, and the crystal may be a metal.", "r²SCAN can choose the wrong magnetic order, or give one to a crystal that really has none."], "caution": "The crystal's structure or ground state is in some doubt; see the notes after the results.", "structure": {"cell": {"a": 8.09}, "sites": [["Ce", "2a", 0, 0, 0], ["Os", "8c", 0.25, 0.25, 0.25], ["P", "24g", 0, 0.1432, 0.3557]], "relaxed_in": "r²SCAN", "starting_structure": "a calculated one from the Materials Project"}, "values": {"mean_charges_e": {"Ce": 1.73, "Os": 0.03, "P": -0.15}, "mean_basin_volumes_Å3": {"Ce": 18.4, "Os": 16.3, "P": 15.1}}, "ground_state": {"method": "r²SCAN", "program": "our DFT code", "energy_above_hull_meV_per_atom": 0, "magnetic_order": "antiferromagnetic"}, "notes_on_the_results": {"notes": ["The remaining notes are on the crystal's structure and ground state.", "The ground state's band edges weren't searched for again with spin–orbit coupling, so its gap with that may be too wide."]}, "run_times": {"this_property": ["Our DFT code, r²SCAN single point with Bader charges (34 atoms, 108 k-points, spin-polarised): 45 s on 16 vCPUs (AMD EPYC)."]}}